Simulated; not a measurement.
{"formula": "C6H6CuN2O4", "space_group": "C2/c", "property": "electric field gradients and quadrupole couplings", "method": {"name": "r²SCAN+rVV10", "program": "dft", "known_error": "In our tests on 74 crystals, none a known magnet or with a U, 83 quadrupole couplings lay typically 10% from the measured ones, but small ones can be far off, and in four salts with nearly degenerate d orbitals Fe's Mössbauer splittings were mostly 1.6 to 3 times too large."}, "notes": ["The gradients are for atoms at rest. Vzz is the tensor's principal value of largest size. A coupling is the size of eQVzz/h, for the isotope's tabulated quadrupole moment Q (Stone, IAEA, INDC(NDS)-0833, 2021). A site's number counts its element's sites in the structure's order.", "The gradients are those of the magnetic state, whose order, uneven filling of the orbitals or slight distortion can give a site a gradient or an asymmetry that the structure's symmetry forbids. Where it makes a site's atoms differ, the largest is given. An NQR line leaves out the hyperfine field of that order, which would split it.", "Our tests had no ²H, and no ¹⁴N in a molecule. Where water or a CH₃, NH₃ or NH₄ group turns, a measured coupling is an average, and can be far smaller.", "The remaining notes are on the crystal's structure and ground state.", "Another structure of this formula may hold other molecules, as an isomer does, and then isn't a form of the same compound.", "r²SCAN binds monovalent Cu in oxides too weakly against divalent Cu and the metal, by about 0.1 eV for each Cu atom in our test against measurement. So it makes Cu₂O unstable against CuO and Cu, though the real one is stable.", "Without a U, the gap in r²SCAN+rVV10 of a compound with moments on an open d shell can be several times too narrow.", "r²SCAN+rVV10 can choose the wrong magnetic order, or give one to a crystal that really has none."], "caution": "Some of these results are doubtful; see the notes after them.", "values": {"sites": {"Cu": {"Vzz_1e21_V_per_m2": -14.5, "asymmetry": 0.15, "Vzz_axis": "at 84° to its shortest bond (to O)", "isotope": "63Cu", "quadrupole_coupling_size_MHz": 77.3, "highest_NQR_line_MHz": 38.8}, "C1": {"Vzz_1e21_V_per_m2": 3.22, "asymmetry": 0.9}, "C2": {"Vzz_1e21_V_per_m2": 3.26, "asymmetry": 0.89}, "C3": {"Vzz_1e21_V_per_m2": 4.1, "asymmetry": 0.53}, "O1": {"Vzz_1e21_V_per_m2": -14.2, "asymmetry": 0.28, "isotope": "17O", "quadrupole_coupling_size_MHz": 8.81, "highest_NQR_line_MHz": 2.6}, "O2": {"Vzz_1e21_V_per_m2": 9.52, "asymmetry": 0.94, "isotope": "17O", "quadrupole_coupling_size_MHz": 5.9, "highest_NQR_line_MHz": 1.58}, "N": {"Vzz_1e21_V_per_m2": -7.13, "asymmetry": 0.47, "isotope": "14N", "quadrupole_coupling_size_MHz": 3.53, "highest_NQR_line_MHz": 3.06}, "H1": {"Vzz_1e21_V_per_m2": 2.74, "asymmetry": 0.06, "isotope": "2H", "quadrupole_coupling_size_MHz": 0.19, "highest_NQR_line_MHz": 0.145}, "H2": {"Vzz_1e21_V_per_m2": 2.54, "asymmetry": 0.02, "isotope": "2H", "quadrupole_coupling_size_MHz": 0.175, "highest_NQR_line_MHz": 0.133}, "H3": {"Vzz_1e21_V_per_m2": 2.79, "asymmetry": 0.08, "isotope": "2H", "quadrupole_coupling_size_MHz": 0.193, "highest_NQR_line_MHz": 0.148}}}, "structure": {"cell": {"a": 11.298, "b": 7.539, "c": 8.48, "beta": 94.38}, "sites": [["Cu", "4c", 0.25, 0.25, 0], ["C", "8f", 0.0012, 0.1749, 0.4744], ["C", "8f", 0.1038, 0.0744, 0.4708], ["C", "8f", 0.1631, 0.4703, 0.2478], ["O", "8f", 0.1427, 0.4875, 0.885], ["O", "8f", 0.2201, 0.3311, 0.2141], ["N", "8f", 0.102, 0.1002, 0.9965], ["H", "8f", 0.0031, 0.3166, 0.4551], ["H", "8f", 0.1308, 0.4441, 0.6484], ["H", "8f", 0.1873, 0.1351, 0.4471]], "relaxed_in": "r²SCAN+rVV10", "starting_structure": "a measured one from the Crystallography Open Database"}, "ground_state": {"method": "r²SCAN+rVV10", "program": "dft", "energy_above_hull_meV_per_atom": 255, "magnetic_order": "antiferromagnetic"}, "notes_on_the_results": {"notes": ["Among the atoms of Cu, Vzz lies along 2 different directions.", "By Löwdin's projections, Cu's d orbitals hold 9.29 electrons, and dxy + dx²−y² − (dxz + dyz)/2 − dz² is −0.60, with z along the axis of Vzz. These counts move charge from anions to cations, so they compare only between sites with like neighbours, and to about 0.03 electron. A positive imbalance makes Vzz more positive, but uneven p orbitals, which aren't counted, often outweigh it.", "Where the asymmetry is near 1, Vzz's sign and axis say little.", "The remaining notes are on the crystal's structure and ground state.", "Its volume ends 5% smaller than in the measured structure from which it began.", "Another structure of this formula, a measured one (COD 4308564) in space group C2/c too but with its atoms arranged differently, lies 10 meV per atom below the crystal."]}, "run_times": {"this_property": ["r²SCAN+rVV10 single point with electric field gradients (76 atoms, 60 k-points, spin-polarised): 75 s on 16 vCPUs (AMD EPYC).", "r²SCAN+rVV10 single point (76 atoms, 60 k-points, spin-polarised): 92 s on 16 vCPUs (AMD EPYC).", "Together these used 45 vCPU-minutes."]}}